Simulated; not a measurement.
{"formula": "In2Te3", "space_group": "I4_1md", "property": "electronic permittivity and Born charges", "method": {"name": "HSE06 perturbation theory, with the ions held, on the structure from r²SCAN+rVV10", "program": "dft", "known_error": "In our tests of HSE06 on 19 crystals without moments, the electronic permittivity was typically 2% from the measured one, and at worst 35% too low."}, "notes": ["Those differ slightly, which adds to the error of any difference between the runs, and can by itself fail a check.", "The indices and the reflectance, at normal incidence, hold well below the gap and above the vibrations, and the polarisability is by Clausius and Mossotti's relation. A single permittivity is a mean over directions, and the single index and the reflectance follow from the mean electronic permittivity. The principal indices are listed lowest first, and the birefringence is their spread.", "Tensors have x along a and y in the plane of a and b, and a Born tensor is that of the atom at its site's listed position, with a row for each direction of the field. An element's sites are numbered in the structure's order.", "The structure's stability wasn't tested in HSE06.", "The values leave out spin–orbit coupling.", "The remaining notes are on the crystal's structure and ground state.", "The gap in r²SCAN+rVV10 is typically 20 to 30% too narrow, by our tests.", "With spin–orbit coupling a gap in r²SCAN+rVV10 is usually too narrow, so it needn't be nearer the real one than the gap without."], "caution": "Some of these results are doubtful; see the notes after them.", "values": {"electronic_permittivity": 6.38, "refractive_index": 2.53, "principal_refractive_indices": [2.461, 2.558, 2.558], "birefringence": 0.097, "reflectance_below_the_gap": 0.187, "electronic_polarisability_Å3_per_formula_unit": 31.0, "electronic_permittivity_tensor": [[6.54, 0, 0], [0, 6.54, 0], [0, 0, 6.06]], "born_charges_e": [{"site": "In", "mean": 2.47, "tensor": [[1.7, 0, 0], [0, 3.42, 0.21], [0, 0.78, 2.3]]}, {"site": "Te1", "mean": -1.47, "tensor": [[-2.63, 0, 0], [0, -0.69, 0], [0, 0, -1.09]]}, {"site": "Te2", "mean": -1.74, "tensor": [[-1.94, 0, 0], [0, -1.52, -0.67], [0, -0.6, -1.76]]}]}, "structure": {"cell": {"a": 8.071, "c": 12.424}, "sites": [["In", "8b", 0, 0.2342, 0], ["Te", "4a", 0, 0, 0.6119], ["Te", "8b", 0, 0.2385, 0.2251]], "relaxed_in": "r²SCAN+rVV10", "starting_structure": "a calculated one from the Alexandria database"}, "ground_state": {"method": "r²SCAN+rVV10", "program": "dft", "energy_above_hull_meV_per_atom": 39, "magnetic_order": "none"}, "notes_on_the_results": {"notes": ["The field's first k-mesh was too coarse, so HSE06's response is from a finer one.", "Where the gap without exact exchange is narrow or closed, as it is here, HSE06's electronic permittivity can be far off.", "The remaining notes are on the crystal's structure and ground state.", "The crystal lies 39 meV per atom above another structure of this formula, one from our own calculations in space group Cc."]}, "run_times": {"this_property": ["HSE06 single point (10 atoms, 16 k-points): 22 s on 16 vCPUs (AMD EPYC).", "HSE06 DFPT permittivity and Born charges with their ground state (10 atoms, 16 k-points): 6.0 min on 32 vCPUs (AMD EPYC).", "r²SCAN DFPT permittivity and Born charges with their ground state (10 atoms, 16 k-points): 2.3 min on 4 vCPUs (AMD EPYC).", "r²SCAN DFPT permittivity and Born charges with their ground state (10 atoms, 75 k-points, further k-points of its own for the field's response): 66 s on 16 vCPUs (AMD EPYC).", "HSE06 DFPT permittivity and Born charges with their ground state (10 atoms, 75 k-points, further k-points of its own for the field's response): 3.6 min on 32 vCPUs (AMD EPYC).", "Together these used 5.6 vCPU-hours."]}}